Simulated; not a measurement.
{"material": "amorphous Ta₅₂Y₄₈ oxide", "family": "amorphous high-κ oxides", "design": {"base": "Y", "second": "Ta", "second_percent": 52, "third": null, "third_percent": 0, "fourth": null, "fourth_percent": 0, "nitrogen": 0}, "nominal_atomic_percent": {"O": 66.89, "Ta": 17.22, "Y": 15.89}, "method": "The learned potential PET-MAD-S 1.6 cooled 6 melts of about 103 atoms (starting temperature 4100 to 4500 K) at 90 to 99 K/ps, with its pressure corrected to DFT's, to 45% of their starting temperature, and then to 300 K in a few ps. r²SCAN+rVV10 then relaxed each glass's atoms and volume at 0 K. Springs kept the hot anions from pairing. So fast a quench leaves more disorder than a real glass has, and the composition may really crystallise or unmix. VASP then calculated the cells in r²SCAN+rVV10 at one k-point, without spin. A cell counts as relaxed if no force is over 0.15 eV/Å. A learned potential proposes how the ions follow a strain or a field, and directions in which it slides are pinned. That can leave one cell's modulus a fifth too high. The moduli are Voigt's averages, an upper bound. Neighbours are counted within 1.32 times the cation's usual distance to its three nearest anions, and their means are over the cations. The mean bond length averages each kind of bond's median. The formation energy is from the elements' crystals and molecules, whose runs had their own cutoff and k-meshes, with no correction. The electrons' responses are plain r²SCAN's. The spectrum is of independent electrons on a finer mesh, with the empty bands raised by HSE06's shift. Tauc's line is fitted where α is 30,000 to 200,000 per cm, and no gap is given where it ends well below the cells' lowest transitions. The index is at 633 nm, from ε∞ in a finite field, with that spectrum's dispersion.", "check_against_measurements": {"summary": "Against measurements on dense films and bulk glasses of oxides and oxynitrides, this method's mean error, and its root-mean-square error in a change, were: density 1% low and 5% (45 cases); Young's modulus 18% low and 21% (29 cases); index 1% high and 3% (34 cases); dielectric constant κ 3% low and 37% (76 cases); Tauc gap 13% low and 23% (31 cases, and 1 with no value). Over amorphous materials of all sorts, they were 1% high and 2% for 50 bond lengths, and 1% high and 13% for 53 coordination numbers. No formation energy or thermal conductivity was compared.", "properties": {"density": {"bar": "met", "least_change_taken_as_resolved": "12%"}, "Young's modulus": {"bar": "missed, with an error in a change of 21% (23% among films), against a bar of 11% and 64% for predicting no change", "least_change_taken_as_resolved": "26%"}, "refractive index": {"bar": "missed, with an error in a change of 4.1% among films, against a bar of 3.5% and 19% for predicting no change", "least_change_taken_as_resolved": "7%"}, "dielectric constant κ": {"bar": "missed, with an error in a change of 37% (45% among films), against a bar of 15% and 90% for predicting no change", "least_change_taken_as_resolved": "57%"}, "Tauc gap": {"bar": "missed, with an error in a change of 23%, against a bar of 9% and 39% for predicting no change", "least_change_taken_as_resolved": "26%"}, "mean bond length": {"bar": "missed, with an error in a change of 2.7% among films, against a bar of 2% and 22% for predicting no change", "least_change_taken_as_resolved": "4%"}, "mean coordination number": {"bar": "missed, with an error in a change of 13% (15% among films), against a bar of 10% and 69% for predicting no change", "least_change_taken_as_resolved": "17%"}}}, "density_g_per_cm3": {"mean": 6.966, "standard_error": 0.045, "cells": 6}, "youngs_modulus_gpa": {"mean": 106.091, "standard_error": 4.56, "cells": 6}, "refractive_index": {"mean": 2.054, "standard_error": 0.009, "cells": 4}, "static_dielectric_constant": {"mean": 19.646, "standard_error": 0.484, "cells": 4}, "tauc_gap_ev": {"mean": 5.045, "standard_error": 0.046, "cells": 4}, "mean_coordination": {"mean": 6.358, "standard_error": 0.05, "cells": 6}, "mean_bond_length_angstrom": {"mean": 2.158, "standard_error": 0.002, "cells": 6}, "formation_energy_ev_per_atom": {"mean": -3.449, "standard_error": 0.006, "cells": 6}, "reuss_lower_bound_on_youngs_modulus_gpa": 87.665, "neighbours": {"O": {"Ta": {"number": 1.476, "median_distance_angstrom": 1.967}, "Y": {"number": 1.672, "median_distance_angstrom": 2.327}}, "Ta": {"O": {"number": 5.736, "median_distance_angstrom": 1.967}}, "Y": {"O": {"number": 7.031, "median_distance_angstrom": 2.327}}}, "spectrum": {"note": "Near and below the gap it includes the defect states that so fast a quench leaves.", "photon_energy_ev": [4.0, 4.5, 5.0, 5.5, 6.0, 6.5, 7.0, 7.5, 8.0], "epsilon_2": [0.0, 0.0, 0.03, 0.42, 1.662, 3.401, 4.55, 4.976, 4.686]}, "notes_on_the_results": {"remarks": ["HSE06's highest filled and lowest empty levels at Γ, which may be a defect's, lie 5.01, 4.70, 4.93, 5.12 eV apart in the cells. It puts the six levels on each side of the gap 1.07 eV further apart, on average, than r²SCAN does.", "Tauc's line is fitted to the cells' mean r²SCAN spectrum of independent electrons, raised by that much, where α is 30,000 to 200,000 cm⁻¹. α first reaches 10,000 cm⁻¹ at 5.20 eV and 100,000 cm⁻¹ at 5.75 eV.", "The cells' own indices are 2.061, 2.054, 2.070, 2.030, and those cells' mean density is 6.950 g/cm³."]}, "run_times": ["melt and quench on the learned potential PET-MAD-S 1.6 (with VASP's single points, to correct its pressure), 6 runs (102 to 103 atoms): 6,315 to 9,760 s each on 4 vCPUs (AMD EPYC).", "r²SCAN+rVV10 relaxation in VASP, 6 runs (102 to 103 atoms): 449 to 1,371 s each on 16 vCPUs (AMD EPYC, Intel Xeon).", "r²SCAN response to a field in VASP, 4 runs (102 to 103 atoms): 1,444 to 2,786 s each on 16 vCPUs (AMD EPYC, Intel Xeon).", "r²SCAN+rVV10 force constants in VASP, 4 runs (102 to 103 atoms): 737 to 993 s each on 16 vCPUs (AMD EPYC, Intel Xeon).", "r²SCAN+rVV10 elastic constants in VASP, 6 runs (102 to 103 atoms): 1,051 to 1,354 s each on 16 vCPUs (AMD EPYC, Intel Xeon).", "HSE06 levels in VASP, 4 runs (102 to 103 atoms): 254 to 581 s each on 16 vCPUs (AMD EPYC, Intel Xeon).", "r²SCAN optical spectrum in VASP, 4 runs (102 to 103 atoms): 654 to 1,527 s each on 16 vCPUs (AMD EPYC, Intel Xeon)."]}